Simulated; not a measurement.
{"formula": "SrAg2GeSeS3", "space_group": "P1", "property": "Seebeck coefficient against doping and temperature", "of": {"carriers": "electrons"}, "method": {"name": "Boltzmann equation at a constant relaxation time, on HSE06's bands with spin–orbit coupling, as our own script fitted them to its levels and r²SCAN's", "program": "The DFT code and BoltzTraP2 26.3.1", "known_error": "In our tests on 16 doped crystals with gaps under 1 eV in r²SCAN, it missed 66 measured coefficients by 20 μV/K in the median, and nine in ten by under 70."}, "notes": ["BoltzTraP2 interpolated the bands from 385 k-points that symmetry leaves distinct, and misses further points near the edges by about 1 meV.", "Each mass is that of one parabolic band with as many electrons and the same conductivity or Seebeck coefficient.", "The values without an axis are for grains of all orientations side by side. In so low a symmetry the axes are the conductivity's principal ones, which are found anew at each doping and temperature.", "While one sign of carrier conducts, the coefficient depends on how the relaxation time changes with energy, and not on its length. The second set of values has scattering in proportion to the density of states, which in doped crystals missed measurements by more, nearly always falling short, and sometimes had the wrong sign.", "Doping only moves the Fermi level in the static crystal's bands, which is crude at 10²¹ per cm³. Phonon drag and polarons are left out, and whether the crystal can be so doped or so heated isn't calculated.", "The remaining notes are on the crystal's structure and ground state.", "r²SCAN puts Cu's and Ag's filled d levels too high, so such a compound's gap is typically 0.6 to 1.1 eV too narrow, and can close."], "caution": "Some of these results are doubtful; see the notes after them.", "values": {"net_doping_per_cm3": [1e+18, 1e+19, 1e+20, 1e+21], "seebeck_coefficient_microvolt_per_K": {"300 K": [-320, -141, -57, null], "600 K": [-423, -235, -109, null], "900 K": [-502, -310, -159, null]}, "seebeck_coefficient_with_scattering_by_density_of_states_microvolt_per_K": {"300 K": [-269, -100, 3, null], "600 K": [-353, -163, -21, null], "900 K": [-408, -214, -54, null]}, "seebeck_coefficient_by_axis_microvolt_per_K": {"best conducting": {"300 K": [-321, -142, -54, null], "600 K": [-422, -234, -105, null], "900 K": [-499, -308, -156, null]}, "second": {"300 K": [-319, -140, -56, null], "600 K": [-420, -232, -106, null], "900 K": [-497, -306, -155, null]}, "third": {"300 K": [-320, -141, -66, null], "600 K": [-428, -241, -120, null], "900 K": [-514, -322, -170, null]}}, "conductivity_over_relaxation_time_1e18_per_ohm_m_s": {"300 K": [0.11, 1.1, 8.8, null], "600 K": [0.1, 1.0, 8.3, null], "900 K": [0.091, 0.89, 7.6, null]}, "conductivity_over_relaxation_time_by_axis_1e18_per_ohm_m_s": {"best conducting": {"300 K": [0.16, 1.5, 12, null], "600 K": [0.14, 1.4, 11, null], "900 K": [0.13, 1.2, 10, null]}, "second": {"300 K": [0.11, 1.0, 8.1, null], "600 K": [0.097, 0.95, 7.6, null], "900 K": [0.084, 0.82, 6.9, null]}, "third": {"300 K": [0.072, 0.7, 6.1, null], "600 K": [0.067, 0.66, 5.9, null], "900 K": [0.062, 0.61, 5.5, null]}}, "undoped_seebeck_coefficient_microvolt_per_K": {"600 K": -260, "900 K": -160}, "undoped_seebeck_coefficient_with_scattering_by_density_of_states_microvolt_per_K": {"600 K": -606, "900 K": -351}, "undoped_seebeck_coefficient_by_axis_microvolt_per_K": {"best conducting": {"600 K": -299, "900 K": -182}, "second": {"600 K": -128, "900 K": -51}, "third": {"600 K": -403, "900 K": -293}}, "undoped_conductivity_over_relaxation_time_1e18_per_ohm_m_s": {"600 K": 1.4e-05, "900 K": 0.0015}, "undoped_conductivity_over_relaxation_time_by_axis_1e18_per_ohm_m_s": {"best conducting": {"600 K": 1.9e-05, "900 K": 0.002}, "second": {"600 K": 1.4e-05, "900 K": 0.0015}, "third": {"600 K": 8.3e-06, "900 K": 0.00091}}, "undoped_carriers_of_each_sign_per_cm3": {"600 K": 84000000000000.0, "900 K": 9700000000000000.0}, "fermi_level_above_the_conduction_band_bottom_eV": {"300 K": [-0.03, 0.05, 0.24, null], "600 K": [-0.12, 0.01, 0.22, null], "900 K": [-0.24, -0.05, 0.18, null]}, "conductivity_mass_in_electron_masses": {"300 K": [0.25, 0.26, 0.32, null], "600 K": [0.27, 0.28, 0.34, null], "900 K": [0.31, 0.32, 0.37, null]}, "seebeck_mass_in_electron_masses": {"300 K": [0.26, 0.26, 0.42, null], "600 K": [0.29, 0.3, 0.43, null], "900 K": [0.36, 0.37, 0.48, null]}, "highest_power_factor_over_relaxation_time_1e10_W_per_m_K2_s": {"300 K": 3.1, "600 K": 14, "900 K": 29}, "doping_at_that_power_factor_per_cm3": {"300 K": 2e+20, "600 K": 7e+20, "900 K": 8e+20}, "seebeck_coefficient_at_that_power_factor_microvolt_per_K": {"300 K": -49, "600 K": -62, "900 K": -85}, "with_a_coefficient_of_at_least_100_microvolt_per_K": {"highest_power_factor_over_relaxation_time_1e10_W_per_m_K2_s": {"300 K": 2.2, "600 K": 10, "900 K": 26}, "doping_at_that_power_factor_per_cm3": {"300 K": 1e+19, "600 K": 1e+20, "900 K": 4e+20}, "seebeck_coefficient_at_that_power_factor_microvolt_per_K": {"300 K": -126, "600 K": -100, "900 K": -101}}, "gap_of_these_bands_eV": 1.25}, "structure": {"cell": {"a": 6.221, "b": 6.255, "c": 6.255, "alpha": 111.7, "beta": 113.12, "gamma": 103.1}, "sites": [["Ag", "1a", 0, 0, 0], ["Ag", "1a", 0.4048, 0.375, -0.0014], ["Sr", "1a", 0.205, 0.6921, 0.4932], ["Ge", "1a", 0.718, 0.2068, 0.5087], ["Se", "1a", 0.354, 0.8391, 0.1128], ["S", "1a", 0.0684, 0.1817, 0.5084], ["S", "1a", 0.6867, 0.5501, 0.4977], ["S", "1a", 0.7314, 0.22, 0.8741]], "relaxed_in": "r²SCAN", "starting_structure": "a calculated one from the Open Quantum Materials Database"}, "ground_state": {"method": "r²SCAN", "program": "dft", "energy_above_hull_meV_per_atom": 5, "magnetic_order": "none"}, "notes_on_the_results": {"notes": ["The bands are r²SCAN's, corrected by a fit to HSE06's own levels at 45 k-points. Near the edges the fit misses a point that is left out of it by about 1 meV, on average.", "The bands have a gap of 1.25 eV, against a gap of 0.72 eV in r²SCAN with spin–orbit coupling.", "Within 0.3 eV of their bottom, the conduction bands have minima at Γ (one valley) and at the zone-boundary point k = (0.5, 0.5, −0.5) (one valley, 0.21 eV higher). Here k is in the reciprocal axes of the conventional cell. Valleys with a barrier of under 15 meV between them count as one.", "The undoped values hang on the gap, and the coefficient above all on the assumption that electrons and holes have the same relaxation time. At 600 and 900 K they hold only for a perfect crystal, since a real one's defects can outnumber so few carriers. At 600 K the coefficient can be tens of μV/K off, since the sums count no state over 18 kT from the Fermi level. At 300 K the gap is too wide for the sums to give them.", "A null Seebeck coefficient at one doping is where the Fermi level would lie over 0.5 eV beyond the gap, which wasn't calculated.", "The highest power factor is sought among the dopings of 10¹⁷ to 10²¹ per cm³ that give the coefficient the carriers' own sign, and leave the Fermi level within 0.5 eV of the gap. At 600 and 900 K it is still rising at one of those limits. At 300, 600 and 900 K its coefficient is under 100 μV/K in size, so the carriers' own conduction of heat would leave a poor thermoelectric."]}, "run_times": {"this_property": ["r²SCAN+SOC single point with band energies, 7 runs (8 atoms, 5×5×5 k-mesh): from 22 s (bands at 4 k-points) to 57 s (bands at 144 k-points) on 16 vCPUs (AMD EPYC), summing to 4.5 min.", "Gaussian-process model of a hybrid's correction to the bands, 3 runs: 1 to 2 s each on 4 vCPUs (Intel Xeon), summing to 4 s.", "HSE06+SOC single point with band energies, 2 runs (8 atoms, 3×3×3 k-mesh, light settings): 97 s (bands at 13 k-points) and 2.4 min (bands at 18 k-points) on 16 vCPUs (AMD EPYC).", "BoltzTraP2, band interpolation and Boltzmann transport (8 atoms, 6 bands, 385 irreducible k-points): 6 s on 4 vCPUs (Intel Xeon).", "BoltzTraP2, band interpolation and search for valleys (8 atoms, 6 bands, 385 irreducible k-points): 4 s on 4 vCPUs (Intel Xeon).", "Together these used 2.3 vCPU-hours."]}}